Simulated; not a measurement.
{"formula": "FrH2Cl3", "space_group": "C2/c", "property": "electric field gradients and quadrupole couplings", "method": {"name": "r²SCAN+rVV10", "program": "dft", "known_error": "In our tests on 74 crystals, 83 quadrupole couplings of various elements lay typically 10% from the measured ones, and within 25% four times in five, though small ones can be far off."}, "notes": ["The gradients are for atoms at rest. Vzz is the tensor's principal value of largest size. A coupling is the size of eQVzz/h, for the isotope's tabulated quadrupole moment Q (Stone, IAEA, INDC(NDS)-0833, 2021). A site's number counts its element's sites in the structure's order.", "We haven't compared a gradient at Fr with measurement, so the known error doesn't cover it.", "Our tests had no ²H.", "The values leave out spin–orbit coupling.", "The remaining notes are on the crystal's structure and ground state.", "Nearly all the compounds of Fr from which the hull is built are copies of like elements' compounds, so a missing competing phase is likelier than usual.", "The gap of a halide in r²SCAN+rVV10 is typically 25 to 35% too narrow, by our tests."], "caution": "The crystal's structure or ground state is in some doubt; see the notes after the results.", "values": {"sites": {"Fr": {"Vzz_1e21_V_per_m2": 10.8, "asymmetry": 0.33}, "H": {"Vzz_1e21_V_per_m2": 1.16, "asymmetry": 0.04, "isotope": "2H", "quadrupole_coupling_size_MHz": 0.08, "highest_NQR_line_MHz": 0.061}, "Cl1": {"Vzz_1e21_V_per_m2": -7.16, "asymmetry": 0.57, "Vzz_axis": "at 88° to the line to its nearest atom, an H", "isotope": "35Cl", "quadrupole_coupling_size_MHz": 14.1, "highest_NQR_line_MHz": 7.44}, "Cl2": {"Vzz_1e21_V_per_m2": 21.7, "asymmetry": 0.09, "Vzz_axis": "towards a neighbouring H", "isotope": "35Cl", "quadrupole_coupling_size_MHz": 42.8, "highest_NQR_line_MHz": 21.4}}}, "structure": {"cell": {"a": 11.575, "b": 8.16, "c": 7.394, "beta": 123.17}, "sites": [["Fr", "4e", 0, 0.2014, 0.25], ["H", "8f", 0.127, 0.3724, 0.7603], ["Cl", "4e", 0, 0.7709, 0.25], ["Cl", "8f", 0.2082, 0.4788, 0.731]], "relaxed_in": "r²SCAN+rVV10", "starting_structure": "a guess, made by putting other elements into another crystal's structure, with its cell estimated from like compounds, by learned potentials and a fit to DFT's volumes"}, "ground_state": {"method": "r²SCAN+rVV10", "program": "dft", "energy_above_hull_meV_per_atom": 0, "magnetic_order": "none"}, "notes_on_the_results": {"notes": ["By Löwdin's projections, Cl1's p orbital along the axis of Vzz holds 1.97 electrons, and the two across it 1.80 each on average; Cl2's p orbital along the axis of Vzz holds 1.50 electrons, and the two across it 1.97 each on average. These counts move charge from anions to cations, so they compare only between sites with like neighbours, and to about 0.03 electron. In our tests such counts followed large changes of a gradient, but not always those of about 10%.", "The remaining notes are on the crystal's structure and ground state.", "The crystal's relaxation moved far from the starting structure."]}, "run_times": {"this_property": ["r²SCAN+rVV10 single point with electric field gradients (12 atoms, 144 k-points): 14 s on 16 vCPUs (Intel Xeon).", "r²SCAN+rVV10 single point (12 atoms, 144 k-points): 15 s on 16 vCPUs (Intel Xeon).", "Together these used 7.7 vCPU-minutes."]}}